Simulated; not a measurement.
{"molecule": "Te(NCO)2", "what": "The cross section and rate for the ionisation of bis(isocyanato)tellurium by electrons, with its polarisability, in the gas", "formula": "C2N2O2Te", "ligands": {"NCO": "isocyanato"}, "about": "Each species is calculated as one molecule in vacuum, in its lowest form found. Molecules are chosen to fill series, and some have never been made.", "series": ["The ions of M(NCO)2, in the gas", "The ions of Te(NCO)X, in the gas", "The ions of TeX2, in the gas", "The ions of TeH₂₋ₙ(NCO)ₙ, in the gas", "The ions of TeMe₂₋ₙ(NCO)ₙ, in the gas", "The ions of TeCl₂₋ₙ(NCO)ₙ, in the gas"], "method": {"structure": "The lowest form found of the neutral, a singlet, from starts that the learned potential OrbMol-v2 proposed. It was relaxed in ωB97X-D3(BJ), in PySCF.", "cross_section": "The binary-encounter-Bethe (BEB) model of Kim and Rudd (Phys. Rev. A 50, 3954), a formula with no fitted constant, on the binding and kinetic energies of Hartree–Fock orbitals from PySCF 2.15.1. Those are in def2-TZVP. The level with the largest share (93%) of the orbital that ωB97X-D3(BJ)'s ion lacks is moved to ωB97M-V's vertical ionisation energy, as is any that lies above that, and the others keep Hartree–Fock's energies, which are often too deep. The rates depend strongly on those levels, so they're rougher than the peak. It's the total over all the ions that a collision gives, but leaves out excitation followed by autoionisation. Orbitals of like energies are listed together. Atoms beyond Ne have that basis uncontracted, and SBKJC core potentials, after Huo and Kim (Chem. Phys. Lett. 319, 576). Ionisation from those cores is left out.", "on_G₀W₀'s_levels": "The same sum, on ωB97X-D3(BJ)'s orbitals in that basis, with their binding energies from PySCF's G₀W₀ (density-fitted, by analytic continuation), and with no level moved. Each estimates a band of the photoelectron spectrum, without spin–orbit coupling, though beyond about 20 eV a real band often breaks up into satellites. Levels that DFT puts deeper than 40 eV only keep DFT's energies, and are marked so. A level's make-up is Löwdin's, in the free atoms' orbitals.", "dipole_and_polarisability": "ωB97M-V without its VV10 term, in PySCF, with all electrons in x2c-TZVPPall and diffuse functions. The polarisability is the electronic part alone, from the dipole in small static fields."}, "checks_against_measurements": ["On 13 measured peak cross sections of main-group molecules (etchants, CO2 and halides of Si, Ga, Ge and Sn), BEB on Hartree–Fock's levels is off by a mean of 1.54 Å² (20.6%), and it misses the limits that were set beforehand (20% in values, 50% in their differences, and 85% of those with the right sign). Its mean signed error is -9.8%, and its largest is 3.71 Å². Its differences between related molecules are 38% off, and 10 of the 11 that are clearly not zero have the right sign. On those 13, BEB on G₀W₀'s levels is off by 22.7%, and misses the limits too. On 7 more (alcohols, oxides of nitrogen and C2H2), which are too few to judge, the two are off by 12.5% and 20.6%, or 16.1% and 19.5% with a rough value for SiMe4.", "The rates, and the cross sections away from the peak, aren't checked.", "On 240 measured photoelectron bands up to 20 eV, of 50 small closed-shell molecules with no metal (matched in order), G₀W₀ is off by a mean of 0.24 eV (1.6%) and at most 1.0 eV, which passes the limit of 3% that was set beforehand. On 58 measured first bands of closed shells, many with heavy atoms, G₀W₀ is off by a mean of 0.15 eV (1.3%) and at most 0.5 eV, which passes the limit of 3% that was set beforehand. Radicals' aren't checked.", "On 16 measured polarisabilities (of hydrides, halides, three metallocenes and OsO4), ωB97M-V is off by a mean of 0.31 Å³ (3.6%), which passes the limit of 6% that was set beforehand, as do its trends. It had no case like this one, so this counts as unchecked."], "vertical_ionisation_energy_eV": {"ωB97M-V": 8.86, "PBE0-D3(BJ)": 8.73, "r²SCAN-D4": 8.59, "B2GP-PLYP-D3(BJ)": 8.77, "CCSD(T)": 8.84}, "Hartree–Fock_orbitals_[binding_eV,kinetic_eV,electrons]": [[9.0, 20.1, 2, "moved to the ionisation energy"], [12.3, 45.7, 2], [12.3, 51.1, 2], [13.6, 46.0, 4], [15.9, 38.4, 2], [18.1, 46.8, 8], [19.3, 51.5, 2], [20.4, 70.2, 2], [20.9, 65.6, 2], [24.6, 27.1, 2], [34.4, 56.9, 4], [40.4, 75.4, 4], [310.7, 435.9, 4], [424.6, 601.9, 4], [561.4, 794.4, 4]], "BEB_cross_section_Å²": {"10 eV": 0.266, "12 eV": 0.727, "15 eV": 1.78, "20 eV": 3.84, "30 eV": 7.55, "50 eV": 10.9, "70 eV": 11.9, "100 eV": 11.9, "200 eV": 9.79, "500 eV": 5.94, "1000 eV": 3.65}, "its_peak": {"eV": 83, "Å²": 12.0}, "BEB_rate_coefficient_for_Maxwellian_electrons_m³_per_s": {"kT = 2 eV": {"value": 3.8e-16, "with_the_methods'_highest_and_lowest_ionisation_energies": [3.8e-16, 4.4e-16]}, "kT = 3 eV": {"value": 2.6e-15, "with_the_methods'_highest_and_lowest_ionisation_energies": [2.6e-15, 2.9e-15]}, "kT = 5 eV": {"value": 1.5e-14, "with_the_methods'_highest_and_lowest_ionisation_energies": [1.5e-14, 1.6e-14]}, "kT = 10 eV": {"value": 7.8e-14, "with_the_methods'_highest_and_lowest_ionisation_energies": [7.8e-14, 8e-14]}}, "on_G₀W₀'s_levels": {"G₀W₀_levels_[binding_eV,kinetic_eV,electrons,make-up]": [[8.8, 22.8, 2, "81% Te 5p"], [11.4, 52.5, 4, "58% N 2p, 34% O 2p"], [12.5, 48.4, 4, "47% N 2p, 37% O 2p"], [14.6, 39.5, 2, "28% N 2p, 25% Te 5p"], [16.3, 46.5, 8, "40% O 2p, 35% C 2p"], [17.2, 59.0, 2, "46% O 2p, 23% N 2p"], [17.9, 72.0, 2, "66% O 2p, 22% O 2s"], [18.3, 57.7, 2, "33% N 2p, 25% O 2p"], [22.0, 25.8, 2, "52% Te 5s, 38% N 2p"], [29.2, 57.8, 4, "46% N 2s, 26% C 2p"], [34.4, 76.6, 4, "55% O 2s"], [283.8, 435.2, 4, "99% C 1s", "DFT's"], [393.2, 601.3, 4, "100% N 1s", "DFT's"], [524.7, 793.7, 4, "100% O 1s", "DFT's"]], "BEB_cross_section_Å²": {"10 eV": 0.273, "12 eV": 0.794, "15 eV": 2.1, "20 eV": 4.75, "30 eV": 8.93, "50 eV": 12.6, "70 eV": 13.6, "100 eV": 13.5, "200 eV": 11.0, "500 eV": 6.65, "1000 eV": 4.08}, "its_peak": {"eV": 80, "Å²": 13.7}, "BEB_rate_coefficient_for_Maxwellian_electrons_m³_per_s": {"kT = 2 eV": 4.3e-16, "kT = 3 eV": 3e-15, "kT = 5 eV": 1.8e-14, "kT = 10 eV": 9.2e-14}, "agreement": "Its first level, at 8.78 eV, is 1% below ωB97M-V's vertical ionisation energy without its spin–orbit shift. Its peak is 14% above that on Hartree–Fock's levels, and its rate at kT = 3 eV is 17% above theirs."}, "in_ωB97M-V": {"dipole_moment_D": 2.77, "mean_polarisability_Å³": 12.0}, "atoms_in_ωB97X-D3(BJ)_Å": "Te 0.000 0.000 0.000; O -3.350 -0.531 2.043; C -2.560 -0.651 1.200; N -1.796 -0.849 0.276; O 1.691 -3.374 1.192; C 1.337 -2.268 1.216; N 1.004 -1.106 1.338", "run_times": ["ωB97X-D3(BJ) relaxations of a neutral species, with its vibrations, and its single points in four functionals and with spin–orbit coupling, and its ions at that structure, its Hartree–Fock orbitals and its dipole in small fields, in PySCF (7 atoms): 554 s on 8 vCPUs (AMD EPYC).", "ωB97X-D3(BJ) single points of a neutral and its cation, with the neutral's Hartree–Fock orbitals and G0W0 levels, in PySCF (7 atoms): 68 s on 4 vCPUs (AMD EPYC)."]}